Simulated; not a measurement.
{"formula": "Ag2Au2Zn", "space_group": "Cmc2_1", "property": "Mössbauer parameters", "of": {"nucleus": "197Au"}, "method": {"name": "r²SCAN", "program": "dft", "known_error": "Those of linear gold(I) were 11 to 38% too small, and those of square-planar gold(III) up to 1.9 mm/s off, most of all where the measured one is near zero."}, "notes": ["Spin–orbit coupling is left out, which can move the gradients at and beside Au. In our tests it moved some heavy elements' by next to nothing, and Bi's in Bi₂Se₃ by over half.", "Where the asymmetry is near 1, the signs and Vzz's axis say little."], "caution": "The crystal's structure or ground state is in some doubt; see the notes after the results.", "structure": {"cell": {"a": 4.33, "b": 14.624, "c": 5.44}, "sites": [["Ag", "4a", 0, 0.0246, 0], ["Ag", "4a", 0, 0.2149, 0.0933], ["Au", "4a", 0, 0.164, 0.5922], ["Au", "4a", 0, 0.4039, 0.7927], ["Zn", "4a", 0, 0.3955, 0.305]], "relaxed_in": "r²SCAN", "starting_structure": "a calculated one from the Alexandria database"}, "values": {"sites": {"Au1": {"isomer_shift_mm_per_s": null, "quadrupole_splitting_mm_per_s": 0.92, "Vzz_1e21_V_per_m2": 7.75, "asymmetry": 0.85, "Vzz_axis": "at 65° to its shortest bond (to Zn)"}, "Au2": {"isomer_shift_mm_per_s": null, "quadrupole_splitting_mm_per_s": 1.24, "Vzz_1e21_V_per_m2": 11.7, "asymmetry": 0.11, "Vzz_axis": "at 63° to its shortest bond (to Zn)"}}}, "ground_state": {"method": "r²SCAN", "program": "dft", "energy_above_hull_meV_per_atom": 51, "magnetic_order": "none"}, "notes_on_the_results": {"notes": ["The parameters are for atoms at rest. Velocities are for the γ ray of 77.3 keV. The splitting has the sign of eQVzz, for the ground level's tabulated quadrupole moment Q of +547 mb (Stone, IAEA, INDC(NDS)-0833, 2021). A site's number counts its element's sites in the structure's order.", "At Au1 the isomer shift comes out as +2.15 mm/s.", "At Au2 the isomer shift comes out as +1.57 mm/s.", "By Löwdin's projections in the DFT code, Au1's d orbitals hold 9.80 electrons, and dxy + dx²−y² − (dxz + dyz)/2 − dz² is −0.02, with z along the axis of Vzz; Au2's d orbitals hold 9.80 electrons, and dxy + dx²−y² − (dxz + dyz)/2 − dz² is −0.02, with z along the axis of Vzz. These counts move charge from anions to cations, so they compare only between sites with like neighbours, and to about 0.03 electron. A positive imbalance makes Vzz more positive, but uneven p orbitals, which aren't counted, often outweigh it.", "The isomer shift is against a source in Pt, from the density at the nucleus by a straight line that is fitted to the measured shifts of 12 sites. It misses those by nearly a fifth of their range, so the shift isn't given as a value.", "The remaining notes are on the crystal's structure and ground state.", "Another structure of this formula, one from Alexandria in space group C2/c, lies 16 meV per atom below the crystal."]}, "run_times": {"this_property": ["r²SCAN single point with electric field gradients (10 atoms, 2,352 k-points): 84 s on 16 vCPUs (Intel Xeon).", "r²SCAN single point with electric field gradients on a coarser k-mesh as a check (10 atoms, 1,200 k-points): 1.7 min on 4 vCPUs (Intel Xeon).", "r²SCAN single point (10 atoms, 576 k-points): 2.3 min on 4 vCPUs (Intel Xeon).", "Together these used 38 vCPU-minutes."]}}